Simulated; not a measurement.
{"formula": "Nb2VSe4", "space_group": "C2/m", "property": "relaxed structure and formation energy", "method": {"name": "r²SCAN", "program": "dft", "known_error": "On magnetic metals in our tests, it missed measured formation enthalpies by 0.08 eV per atom and volumes by 2% on average. Its competing phases and elements may have used any of our builds. Put on one zero, their energies agreed within 0.13 meV per atom in nine of ten, but about one magnetic run in fifty ended in another state."}, "notes": ["A learned potential took the relaxation's first steps, and DFT finished it. No distortion of lower symmetry was looked for, except any that an order of spins or orbitals brings, so the crystal may be unstable against one.", "The hull is built from a list of measured and predicted phases of these elements, in the same method. Most of those were relaxed by a learned potential and then loosely by DFT, which in a few left the potential's cell as it was.", "In our tests the cohesive energies of 22 transition metals missed by 0.4 eV per atom on average, and a compound carries its elements' errors in proportion.", "The states at the Fermi level are averaged over about 0.1 eV.", "A label such as Se1 counts that element's sites, in the structure's order.", "The formation energy is relative to bcc Nb, bcc V and trigonal Se.", "Our list of phases has no other structure of this formula, so none was compared.", "Without a U, r²SCAN can turn an insulating sulfide or selenide with moments into a metal, as r²SCAN did GaV₄S₈ in our tests, though most such metals had no gap in HSE06 either.", "r²SCAN can give a metal moments that are too large, or that the real one lacks, and can choose the wrong order."], "caution": "Some of these results are doubtful; see the notes after them.", "structure": {"cell": {"a": 13.822, "b": 3.533, "c": 6.338, "beta": 115.88}, "sites": [["Nb", "4i", 0.2563, 0, 0.321], ["V", "2a", 0, 0, 0], ["Se", "4i", 0.1024, 0, 0.447], ["Se", "4i", 0.3632, 0, 0.022]], "relaxed_in": "r²SCAN", "before_relaxation": {"source": "a calculated one from the Materials Project", "space_group": "C2/m", "cell": {"a": 13.843, "b": 3.552, "c": 6.362, "beta": 115.95}, "sites": [["Nb", "4i", 0.2563, 0, 0.3215], ["V", "2a", 0, 0, 0], ["Se", "4i", 0.1016, 0, 0.4475], ["Se", "4i", 0.363, 0, 0.0209]]}}, "values": {"formation_energy_eV_per_atom": -1.054, "energy_above_hull_meV_per_atom": 16, "cohesive_energy_eV_per_atom": 5.0, "band_gap_eV": 0.0, "states_at_fermi_level_per_eV_per_atom": 0.31, "unenhanced_sommerfeld_coefficient_mJ_per_K2_per_mol_of_atoms": 0.73, "density_g_per_cm3": 6.59, "volume_Å3_per_atom": 19.89, "magnetic_order": "antiferromagnetic", "kind_of_order_is_decided_in_this_method": true, "net_moment_μB_per_formula_unit": 0.0, "dimensions_of_bonding": 3, "is_polar": false, "nearest_neighbours_Å": {"V–Se": 2.56, "Nb–Se": 2.57}, "neighbours": {"Nb": "6 Se at 2.57 to 2.87 Å, 2 Nb at 2.94 Å and 1 V at 3.22 Å [NbSe₆ octahedron, uneven bonds, angles 77 to 110°]", "V": "6 Se (2 at 2.56 and 4 at 2.64 Å) and 2 Nb at 3.22 Å [VSe₆ octahedron, angles 84 to 96°]", "Se1": "1 V at 2.56 Å and 3 Nb (2 at 2.57 and 1 at 2.58 Å)", "Se2": "2 V at 2.64 Å and 3 Nb (2 at 2.73 and 1 at 2.87 Å)"}, "shortest_distances_of_other_pairs_Å": {"V–V": 3.53}, "lowest_mixture_of_other_formulas": [{"formula": "Nb3VSe6", "space_group": "P6_322", "share_of_atoms": 0.476, "formation_energy_eV_per_atom": -1.104, "structure_is_from": "the Materials Project"}, {"formula": "Nb3Se4", "space_group": "P6_3/m", "share_of_atoms": 0.333, "formation_energy_eV_per_atom": -1.028, "structure_is_from": "the Materials Project"}, {"formula": "VSe", "space_group": "P6_3/mmc", "share_of_atoms": 0.191, "formation_energy_eV_per_atom": -1.059, "structure_is_from": "the Materials Project"}], "energy_above_that_mixture_meV_per_atom": 16}, "notes_on_the_results": {"notes": ["Through its 6 Se, Nb shares a face with 1 V, edges with 6 Nb, and corners with 6 V. Through its 6 Se, V shares faces with 2 Nb, edges with 2 V, and corners with 12 Nb.", "The relaxed crystal is itself among the listed phases, one from the Materials Project, and the Materials Project or the COD lists a sample in its space group.", "In its magnetic order, a distortion shifts atoms by up to 0.01 Å, which is averaged out in the structure that is given."]}, "run_times": {"relaxation_and_ground_state": ["r²SCAN single point, 2 runs (7 atoms): 12 s (64 k-points, spin-polarised) and 16 s (384 k-points, light settings) on 4 vCPUs (AMD EPYC).", "r²SCAN single point, 15 runs (spin-polarised): from 8 s (7 atoms, 384 k-points, light settings) to 61 s (28 atoms, 120 k-points, light settings) on 16 vCPUs, summing to 5.5 min.", "r²SCAN relaxation, 2 runs (spin-polarised): 19 s (7 atoms, 288 k-points, 8 steps) and 30 s (14 atoms, 150 k-points, 6 steps) on 16 vCPUs (AMD EPYC).", "r²SCAN single point with band energies (14 atoms, 336 k-points, bands at 454 k-points, spin-polarised): 73 s on 16 vCPUs (AMD EPYC).", "Together these used 2.0 vCPU-hours."]}}